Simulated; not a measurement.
{"material": "amorphous SiO₂/largely crystalline HfO₂ with an oxide layer of 75% Pb and 25% Th", "family": "dipole layers between amorphous silica and largely crystalline hafnia", "design": {"dopant": "Pb", "codopant": "Th", "share": 25}, "added_cations_1e14_per_cm2": {"Pb": 5.44, "Th": 1.81}, "method": "Learned potentials made this structure. NEP89 quenched the two films, and PET-MAD relaxed them, and then, with every mass set to 25 u, melted the middle of the stack at 5000 K, held it at 3200 K for 4.5 ps, cooled it to 1400 K in 9 ps and then to 100 K, and relaxed it. r²SCAN at 500 eV (PAW, Γ point, dipole correction) then relaxed it for up to 12 steps, towards 0.12 eV/Å. Atoms tagged 0 stayed where the potentials put them, and those tagged 2 moved as one body. The undoped stacks' and crystalline oxides' values were calculated beforehand in the DFT code, with the same PAW files. A threshold shift is the vacuum step of a blank, which is the same stack with a layer of HfO₂, less this stack's.", "check_against_measurements": "This method missed its check: for six elements, differences between mean shifts were 0.32 V off, where 0.25 was allowed and predicting no change gives 0.44. That supports a large change's direction, and not its size. The other quantities are unchecked. No measured shift was compared for Pb. No measured shift was compared for Th.", "limits": "There is no silicon channel, gate metal or fixed charge, and the layer was put at the interface by hand. The potentials have no explicit long-range electrostatics. PET-MAD's energies favour large dipoles more than r²SCAN's do, so it probably exaggerates differences between layers. The slab's free faces can set its gap. The melt's height is fixed by an assumed volume for each oxide, which the added thickness mostly repeats.", "note": "This is one small glass. Its step scatters from glass to glass by 0.6 to 1.2 V, depending on the layer, so only the mean of many is a prediction. A state's shares are as the DFT code divides it among the atoms, and another division would give other shares.", "zero_of_the_shifts": "The blank only adds HfO₂ to HfO₂, which should shift nothing, yet its vacuum step lies 0.26 ± 0.05 V from that of the stack with no layer, for an unknown cause. So the zero of these shifts is unsure by about that much, and those from the blank were mostly more negative than the measured ones.", "threshold_shift_of_all_cells_V": {"mean": -0.705, "standard_error": 0.078, "cells": 128, "mean_from_the_stack_with_no_layer": -0.44}, "r2SCAN": {"vacuum_step_hafnia_less_silica_eV": -0.324, "slab_gap_eV": 2.792, "highest_filled_state_shares": {"O": 0.94, "Si": 0.0, "Hf": 0.05, "Pb": 0.01, "Th": 0.0}, "lowest_empty_state_shares": {"O": 0.35, "Si": 0.02, "Hf": 0.01, "Pb": 0.61, "Th": 0.0}, "threshold_shift_V": -1.299, "largest_force_left_eV_per_angstrom": 0.343, "dopants": {"Pb": {"effective_coordination_number": 2.88, "oxygen_bond_angstrom": 2.29, "share_of_its_oxygens_on_Si": 0.43, "share_of_its_oxygens_on_Hf": 0.64}, "Th": {"effective_coordination_number": 5.7, "oxygen_bond_angstrom": 2.32, "share_of_its_oxygens_on_Si": 0.08, "share_of_its_oxygens_on_Hf": 0.83}}, "Si_O_Si_bridges": 44, "oxygens_on_one_Si": 8, "O_O_bonds": 0}, "structure_from_the_learned_potentials": {"cell_angstrom": [10.5, 10.5, 29.0], "elements": "O Si O Si O O O Si Si Si Si O O O O O O O Si O O O O O O O O Si Si O O O Si Si Si Si O O O O O Si O Si Si O O Si O O O Si Si Si O O Si O O O O O O O O O O Si Si O O Si O O O O Hf O Hf O Hf O O O O O O O Hf O O O O Hf O Hf Hf Hf Hf Hf O O O O O O O O Hf Hf O O O O O O O O Hf Hf O O Hf O Hf O O Hf O Hf O Hf O O Hf O Hf O Hf Hf O Hf O O O O O O Pb Th Pb Pb Th Pb Pb O O O O Pb O O", "tags": "111000110111011110001100110111010010110011110001111000000001000001000001122112111111121221121221221122221211112111222112122222222112112122121122111111111111111111", "positions_angstrom": [[9.669, 8.564, 14.128], [3.848, 3.523, 12.851], [6.92, 2.195, 10.062], [8.991, 2.382, 6.155], [5.299, 9.043, 7.054], [9.316, 6.219, 5.069], [2.767, 2.287, 13.019], [6.221, 9.833, 12.944], [4.609, 7.704, 7.637], [1.679, 4.75, 11.124], [6.347, 1.921, 11.594], [1.228, 10.337, 9.745], [9.418, 9.768, 7.416], [0.614, 1.432, 11.616], [6.946, 5.604, 9.487], [1.339, 6.385, 10.924], [4.324, 5.168, 9.347], [3.86, 3.095, 7.942], [1.38, 1.75, 6.514], [6.755, 5.609, 5.061], [7.534, 2.184, 12.673], [4.919, 7.611, 9.237], [10.026, 8.776, 5.068], [5.055, 3.831, 5.802], [6.437, 0.264, 14.209], [9.136, 0.878, 9.617], [8.08, 2.36, 7.509], [5.464, 6.16, 9.922], [10.342, 6.877, 10.551], [0.46, 4.124, 11.933], [10.437, 7.407, 7.266], [7.517, 8.844, 12.627], [5.292, 5.45, 5.735], [2.692, 6.386, 6.086], [2.514, 0.744, 9.185], [8.342, 5.941, 8.695], [5.384, 6.403, 11.493], [9.606, 5.686, 9.684], [0.071, 2.704, 6.427], [8.96, 0.892, 5.45], [1.971, 4.203, 9.597], [2.228, 1.18, 11.949], [9.46, 7.225, 11.865], [10.378, 0.362, 10.604], [9.948, 10.167, 5.918], [8.339, 5.241, 7.254], [8.464, 3.611, 5.236], [7.722, 1.41, 8.852], [9.749, 9.813, 11.66], [2.508, 10.224, 12.525], [5.13, 2.945, 11.994], [4.161, 2.634, 6.42], [5.199, 0.071, 7.569], [8.218, 5.172, 5.635], [0.951, 0.298, 5.916], [2.693, 2.35, 5.748], [10.4, 7.28, 5.636], [2.547, 5.174, 7.179], [3.906, 0.121, 8.547], [10.408, 8.234, 9.651], [8.208, 7.57, 8.535], [5.4, 6.366, 7.102], [3.919, 6.022, 5.052], [6.625, 0.3, 8.276], [1.715, 1.569, 8.077], [3.011, 1.494, 10.529], [4.995, 1.237, 6.443], [9.597, 8.398, 8.266], [3.162, 4.442, 8.507], [3.12, 7.67, 6.98], [1.366, 6.71, 5.234], [9.157, 8.667, 12.634], [7.347, 10.062, 16.649], [1.975, 9.785, 23.944], [1.976, 6.287, 23.948], [7.784, 1.3, 19.212], [4.177, 4.539, 19.85], [1.973, 2.785, 23.945], [6.749, 10.014, 18.536], [0.419, 6.288, 20.255], [3.942, 0.902, 19.857], [5.556, 6.161, 20.148], [2.28, 5.994, 16.245], [0.369, 4.585, 18.256], [5.293, 1.001, 18.209], [4.38, 4.538, 21.935], [5.063, 8.689, 13.165], [9.629, 4.543, 21.934], [3.126, 8.036, 23.52], [5.631, 9.871, 20.317], [0.236, 9.819, 20.328], [9.633, 8.035, 21.935], [3.122, 7.774, 18.043], [3.122, 1.036, 23.517], [6.901, 1.038, 22.131], [1.716, 6.303, 18.42], [0.54, 9.785, 22.415], [5.79, 6.287, 22.419], [4.188, 8.054, 19.793], [9.838, 8.038, 19.764], [9.626, 1.042, 21.932], [1.655, 4.538, 22.13], [9.666, 9.789, 23.883], [9.664, 2.79, 23.884], [6.764, 2.493, 16.357], [9.668, 6.287, 23.89], [5.743, 8.246, 18.342], [7.97, 4.142, 18.676], [7.728, 1.694, 14.845], [9.575, 4.708, 19.747], [6.905, 4.538, 22.129], [0.26, 7.769, 17.996], [0.06, 2.798, 20.226], [3.011, 6.312, 20.051], [4.376, 1.037, 21.934], [7.227, 6.287, 23.948], [4.417, 9.788, 23.892], [2.708, 1.023, 18.201], [6.594, 2.734, 18.356], [8.372, 1.038, 23.516], [3.096, 9.665, 20.101], [4.417, 6.285, 23.888], [8.376, 8.036, 23.519], [1.66, 8.036, 22.129], [3.122, 4.535, 23.519], [7.224, 2.789, 23.946], [6.907, 8.036, 22.13], [5.786, 2.788, 22.418], [7.226, 9.786, 23.945], [9.712, 0.948, 19.674], [9.049, 3.308, 14.466], [5.788, 9.786, 22.42], [2.908, 2.768, 20.029], [8.669, 9.407, 18.845], [0.537, 2.788, 22.416], [5.049, 6.292, 16.0], [8.374, 4.538, 23.518], [1.651, 1.036, 22.128], [1.634, 2.773, 18.401], [0.539, 6.288, 22.419], [5.543, 2.885, 20.205], [3.753, 4.662, 16.285], [4.382, 8.043, 21.938], [4.414, 2.787, 23.887], [2.874, 4.574, 18.249], [0.072, 1.468, 17.996], [8.076, 7.22, 16.48], [9.387, 0.695, 15.232], [3.43, 7.889, 15.916], [9.254, 9.029, 16.325], [6.183, 6.661, 13.564], [3.427, 8.455, 11.563], [6.793, 6.261, 17.948], [0.467, 2.266, 14.837], [8.817, 4.241, 12.479], [8.467, 6.53, 19.538], [4.229, 4.094, 14.308], [3.062, 4.661, 11.983], [5.261, 4.324, 17.92], [3.848, 1.008, 16.344], [5.889, 0.328, 11.669], [2.575, 2.907, 16.408]]}, "structure_after_r2SCAN": {"cell_angstrom": [10.5, 10.5, 29.0], "elements": "O Si O Si O O O Si Si Si Si O O O O O O O Si O O O O O O O O Si Si O O O Si Si Si Si O O O O O Si O Si Si O O Si O O O Si Si Si O O Si O O O O O O O O O O Si Si O O Si O O O O Hf O Hf O Hf O O O O O O O Hf O O O O Hf O Hf Hf Hf Hf Hf O O O O O O O O Hf Hf O O O O O O O O Hf Hf O O Hf O Hf O O Hf O Hf O Hf O O Hf O Hf O Hf Hf O Hf O O O O O O Pb Th Pb Pb Th Pb Pb O O O O Pb O O", "tags": "111000110111011110001100110111010010110011110001111000000001000001000001122112111111121221121221221122221211112111222112122222222112112122121122111111111111111111", "positions_angstrom": [[10.08, 8.651, 13.868], [3.938, 3.597, 12.68], [6.937, 2.268, 9.948], [8.991, 2.382, 6.155], [5.299, 9.043, 7.054], [9.316, 6.219, 5.069], [2.892, 2.343, 12.965], [6.237, 9.948, 12.847], [4.609, 7.704, 7.637], [1.638, 4.757, 11.081], [6.375, 1.933, 11.453], [1.264, 10.345, 9.719], [9.418, 9.768, 7.416], [0.695, 1.445, 11.598], [6.943, 5.61, 9.478], [1.295, 6.392, 10.935], [4.325, 5.174, 9.322], [3.86, 3.095, 7.942], [1.38, 1.75, 6.514], [6.755, 5.609, 5.061], [7.581, 2.178, 12.506], [4.915, 7.611, 9.234], [10.026, 8.776, 5.068], [5.055, 3.831, 5.802], [6.178, 0.513, 14.025], [9.193, 0.972, 9.55], [8.08, 2.36, 7.509], [5.46, 6.154, 9.929], [10.318, 6.896, 10.524], [0.448, 4.109, 11.91], [10.437, 7.407, 7.266], [7.664, 9.099, 12.813], [5.292, 5.45, 5.735], [2.692, 6.386, 6.086], [2.536, 0.76, 9.178], [8.342, 5.941, 8.695], [5.354, 6.397, 11.49], [9.622, 5.683, 9.649], [0.071, 2.704, 6.427], [8.96, 0.892, 5.45], [1.93, 4.223, 9.548], [2.314, 1.21, 11.932], [9.34, 7.296, 11.757], [10.432, 0.447, 10.541], [9.948, 10.167, 5.918], [8.339, 5.241, 7.254], [8.464, 3.611, 5.236], [7.741, 1.416, 8.82], [9.721, 9.867, 11.474], [2.646, 10.259, 12.483], [5.171, 2.972, 11.805], [4.161, 2.634, 6.42], [5.199, 0.071, 7.569], [8.218, 5.172, 5.635], [0.951, 0.298, 5.916], [2.693, 2.35, 5.748], [10.4, 7.28, 5.636], [2.547, 5.174, 7.179], [3.906, 0.121, 8.547], [10.454, 8.233, 9.61], [8.208, 7.57, 8.535], [5.4, 6.366, 7.102], [3.919, 6.022, 5.052], [6.625, 0.3, 8.276], [1.715, 1.569, 8.077], [3.043, 1.542, 10.489], [4.995, 1.237, 6.443], [9.597, 8.398, 8.266], [3.162, 4.442, 8.507], [3.12, 7.67, 6.98], [1.366, 6.71, 5.234], [9.248, 8.768, 12.532], [7.58, 10.742, 16.183], [2.162, 10.285, 23.427], [2.163, 6.788, 23.432], [7.927, 1.787, 18.725], [4.315, 5.03, 19.373], [2.16, 3.285, 23.428], [6.879, 10.507, 18.055], [0.593, 6.783, 19.736], [4.066, 1.379, 19.372], [5.731, 6.683, 19.632], [2.451, 6.446, 15.772], [0.495, 5.092, 17.729], [5.408, 1.469, 17.761], [4.567, 5.038, 21.418], [5.195, 8.705, 12.991], [9.817, 5.043, 21.417], [3.313, 8.536, 23.003], [5.803, 10.337, 19.81], [0.385, 10.326, 19.793], [9.82, 8.535, 21.418], [3.26, 8.268, 17.539], [3.309, 1.536, 23.0], [7.088, 1.538, 21.615], [1.87, 6.793, 17.925], [0.727, 10.286, 21.898], [5.978, 6.787, 21.902], [4.347, 8.548, 19.283], [10.0, 8.531, 19.289], [9.814, 1.542, 21.415], [1.842, 5.038, 21.613], [9.853, 10.29, 23.366], [9.851, 3.29, 23.368], [6.66, 2.918, 15.914], [9.855, 6.787, 23.374], [5.868, 8.758, 17.777], [8.114, 4.618, 18.174], [7.692, 1.772, 14.662], [9.732, 5.193, 19.226], [7.092, 5.039, 21.612], [0.416, 8.268, 17.498], [0.243, 3.278, 19.69], [3.177, 6.811, 19.557], [4.563, 1.537, 21.418], [7.414, 6.787, 23.431], [4.604, 10.288, 23.376], [2.785, 1.477, 17.762], [6.714, 3.216, 17.891], [8.559, 1.538, 23.0], [3.251, 10.134, 19.635], [4.604, 6.785, 23.371], [8.563, 8.536, 23.002], [1.847, 8.537, 21.612], [3.31, 5.035, 23.002], [7.411, 3.289, 23.429], [7.094, 8.536, 21.614], [5.974, 3.288, 21.902], [7.413, 10.286, 23.428], [9.855, 1.449, 19.15], [8.933, 3.507, 14.333], [5.975, 10.286, 21.903], [3.075, 3.266, 19.553], [8.78, 9.845, 18.359], [0.724, 3.288, 21.899], [5.199, 6.717, 15.464], [8.561, 5.038, 23.001], [1.838, 1.537, 21.611], [1.785, 3.245, 17.935], [0.726, 6.788, 21.902], [5.706, 3.392, 19.714], [3.893, 5.08, 15.882], [4.569, 8.543, 21.421], [4.601, 3.287, 23.37], [2.985, 5.052, 17.804], [0.162, 1.981, 17.434], [8.111, 7.737, 15.966], [9.521, 0.864, 14.651], [3.581, 8.36, 15.394], [9.463, 9.429, 15.894], [6.448, 6.726, 13.509], [3.465, 8.404, 11.527], [6.941, 6.749, 17.53], [0.411, 2.616, 14.634], [8.732, 4.253, 12.29], [8.644, 7.006, 19.04], [4.444, 4.296, 14.037], [3.059, 4.685, 11.858], [5.394, 4.848, 17.472], [3.975, 1.467, 15.847], [5.978, 0.327, 11.471], [2.74, 3.371, 16.011]]}, "run_times": ["melt and quench of 2 cells with the learned potential PET-MAD, 64 runs (162 atoms): 2,107 to 6,017 s each on 4 vCPUs (AMD EPYC, Intel Xeon).", "r²SCAN relaxation, 128 runs (162 atoms): 150 to 1,161 s each on 16 vCPUs (AMD EPYC, Intel Xeon).", "HSE06 single point, 4 runs (162 atoms): 513 to 1,019 s each on 16 vCPUs (AMD EPYC, Intel Xeon)."]}